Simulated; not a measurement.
{"formula": "Ca2FeNpO6", "space_group": "P-1", "property": "magnetic ground state among collinear orders", "method": {"name": "r²SCAN+U (U = 2.5 eV on Fe)", "program": "dft", "known_error": "On oxides and halides with a U in our tests, it told rightly whether a magnet has a net moment or is an antiferromagnet in 158 of 184, missed measured ordered moments by 0.3 μB on average, and gave an order to 10 of 11 that really have none."}, "notes": ["The moments are spins alone, and a site's is that within a sphere whose radius is about 0.4 of its atom's shortest bond.", "A label such as O3 counts that element's sites, in the structure's order.", "The values with spin–orbit coupling rest on a further run, with no atom moved and the spins started along c. All the others leave it out. A small change in an actinide's spin doesn't show that the coupling matters little.", "A partly filled 5f shell has several states in r²SCAN, and a calculation can end in one that is up to 0.1 eV per atom above the lowest, with another gap and another ranking of the magnetic orders.", "The moments on neptunium are the spins alone, without the orbital moment, which opposes the spin and is usually as large or larger. The real moments on neptunium, and their order, may be quite different, or they may vanish.", "r²SCAN puts the filled 5f levels of neptunium too high and the empty ones too low, so the real gap may be much wider than r²SCAN's, as it was by 1.5 to 2 eV in our tests of three dioxides.", "With spin–orbit coupling a gap in r²SCAN+U is usually too narrow, so it needn't be nearer the real one than the gap without.", "With a U, an order of the d orbitals can distort a crystal far more than it really does."], "caution": "Some of these results are doubtful; see the notes after them.", "values": {"magnetic_order": "ferromagnetic", "kind_of_order_is_decided_in_this_method": true, "net_moment_μB_per_formula_unit": 5.0, "magnetisation_T": 0.45, "site_moments_μB": {"Fe": 3.34, "Np": 1.12, "O3": -0.03}, "with_spin_orbit": {"sizes_of_spin_moments_μB": {"Fe": 3.34, "Np": 1.04}, "net_spin_moment_μB_per_formula_unit": 4.94}, "without_it_on_the_same_k_points": {"sizes_of_spin_moments_μB": {"Fe": 3.34, "Np": 1.12}, "net_spin_moment_μB_per_formula_unit": 5.0}, "list_of_orders": [{"order": "parallel spins", "energy_meV_per_magnetic_atom": 0}, {"order": "spins opposed in none of the Fe–Np pairs at 3.96 Å, half at 4.06 Å and all of the Fe–Fe pairs at 5.60 Å", "energy_meV_per_magnetic_atom": 12.2}, {"order": "spins opposed in none of the Fe–Np pairs at 3.96 Å, half at 4.06 Å and none of the Fe–Fe pairs at 5.60 Å", "energy_meV_per_magnetic_atom": 12.9}, {"order": "Fe opposed to Np (spins opposed in all of the Fe–Np pairs at 3.96 Å, all at 4.06 Å and none of the Fe–Fe pairs at 5.60 Å) (0.9 μB on Np)", "energy_meV_per_magnetic_atom": 49}]}, "structure": {"cell": {"a": 5.605, "b": 5.66, "c": 5.684, "alpha": 91.38, "beta": 119.25, "gamma": 118.21}, "sites": [["Ca", "2i", 0.4934, 0.2158, 0.7559], ["Fe", "1a", 0, 0, 0], ["Np", "1g", 0, 0.5, 0.5], ["O", "2i", 0.1293, 0.8188, 0.822], ["O", "2i", 0.134, 0.8108, 0.3239], ["O", "2i", 0.4742, 0.6168, 0.7446]], "relaxed_in": "r²SCAN+U (U = 2.5 eV on Fe)", "starting_structure": "a calculated one from the Alexandria database"}, "ground_state": {"method": "r²SCAN+U", "program": "dft", "energy_above_hull_meV_per_atom": 67}, "notes_on_the_results": {"notes": ["By their coarse meshes of k-points, the list's energies can be several meV off.", "The crystal's relaxation moved far from the starting structure.", "The crystal's relaxation began in space group R-3 with 10 atoms in the primitive cell, and didn't keep that symmetry.", "The pairs that O bridges at over 140° are Fe–O–Np at 3.96 Å (150°) and 4.06 Å (143 to 150°).", "This is the lowest state found from 15 collinear starts. The list's distances and energies, per Fe or Np atom, are from rougher runs with fewer k-points, on the structure relaxed from parallel spins. With the two compared states relaxed and with the full k-points, the best other state lies 12.1 meV per Fe or Np atom higher. The list leaves out further states, from +13.5 up.", "The electrons with a U may settle in several states, and this is the lowest that a search found in this cell. The orbitals with a U have less symmetry than the starting structure, and the atoms were free to follow."]}}